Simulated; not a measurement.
{"formula": "BaAu2(SO4)4", "space_group": "C2/m", "property": "relaxed structure and formation energy", "method": {"name": "r²SCAN", "program": "dft", "known_error": "On oxides and halides in our tests, it missed measured formation enthalpies by 0.07 eV per atom and volumes by 1% on average. Its competing phases and elements may have used one too. Put on one zero, their energies agreed within 0.13 meV per atom in nine of ten, but about one magnetic run in fifty ended in another state."}, "notes": ["A learned potential took the relaxation's first steps, and DFT finished it. No distortion of lower symmetry was looked for, except any that an order of spins or orbitals brings, so the crystal may be unstable against one.", "The values with spin–orbit coupling rest on a further run, with no atom moved. All the others leave it out.", "The hull is built from a list of measured and predicted phases of these elements, in the same method. Most of those were relaxed by a learned potential and then loosely by DFT, which in a few left the potential's cell as it was.", "In our tests the cohesive energies of 22 transition metals missed by 0.4 eV per atom on average, and a compound carries its elements' errors in proportion.", "A label such as Au1 counts that element's sites, in the structure's order.", "The formation energy is relative to bcc Ba, fcc Au, orthorhombic S₈ and O₂ molecules.", "Our list of phases has no other structure of this formula, so none was compared.", "In our tests on compounds of Rh, Ir, Pd, Pt or Au with oxygen or a halogen, the gap in r²SCAN was typically 30 to 50% narrower than HSE06's, which may itself be too wide."], "structure": {"cell": {"a": 9.74, "b": 9.14, "c": 9.209, "beta": 112.21}, "sites": [["Ba", "2a", 0, 0, 0], ["Au", "2c", 0, 0, 0.5], ["Au", "2d", 0, 0.5, 0.5], ["S", "8j", 0.1579, 0.2494, 0.7262], ["O", "8j", 0.0208, 0.3483, 0.6634], ["O", "8j", 0.1369, 0.1637, 0.8474], ["O", "8j", 0.1583, 0.1515, 0.5909], ["O", "8j", 0.2077, 0.1662, 0.23]], "relaxed_in": "r²SCAN", "before_relaxation": {"source": "a calculated one from the Materials Project", "space_group": "C2/m", "cell": {"a": 9.776, "b": 9.238, "c": 9.296, "beta": 111.36}, "sites": [["Ba", "2a", 0, 0, 0], ["Au", "2c", 0, 0, 0.5], ["Au", "2d", 0, 0.5, 0.5], ["S", "8j", 0.1628, 0.2497, 0.7231], ["O", "8j", 0.0256, 0.3479, 0.6656], ["O", "8j", 0.1442, 0.1651, 0.8462], ["O", "8j", 0.1608, 0.1518, 0.5872], ["O", "8j", 0.2034, 0.1666, 0.2385]]}}, "values": {"formation_energy_eV_per_atom": -1.369, "energy_above_hull_meV_per_atom": 0, "cohesive_energy_eV_per_atom": 4.25, "band_gap_eV": 2.29, "gap_is_direct": false, "least_direct_gap_eV": 2.3, "density_g_per_cm3": 4.01, "volume_Å3_per_atom": 16.5, "magnetic_order": "none", "formation_energy_with_spin_orbit_eV_per_atom": -1.376, "band_gap_with_spin_orbit_eV": 2.34, "least_direct_gap_with_spin_orbit_eV": 2.36, "dimensions_of_bonding": 3, "is_polar": false, "nearest_neighbours_Å": {"S–O": 1.44, "Au–O": 2.0, "Ba–O": 2.72}, "neighbours": {"Ba": "8 O (4 at 2.72 and 4 at 2.77 Å) [BaO₈ cube]", "Au1 and Au2": "4 O at 2.00 Å [AuO₄ square]", "S": "4 O (2 at 1.44, 1 at 1.53 and 1 at 1.54 Å)", "O1 and O3": "1 S at 1.53 to 1.54 Å and 1 Au at 2.00 Å (S–O–Au 120 to 121°)", "O2 and O4": "1 S at 1.44 Å and 1 Ba at 2.72 to 2.77 Å"}, "lowest_mixture_of_other_formulas": [{"formula": "AuSO4", "space_group": "Pbca", "share_of_atoms": 0.522, "formation_energy_eV_per_atom": -0.924, "structure_is_from": "the Materials Project"}, {"formula": "BaS4O13", "space_group": "C2/c", "share_of_atoms": 0.261, "formation_energy_eV_per_atom": -1.611, "structure_is_from": "the Materials Project"}, {"formula": "BaSO4", "space_group": "Pnma", "share_of_atoms": 0.174, "formation_energy_eV_per_atom": -2.453, "structure_is_from": "the Materials Project"}, {"formula": "O2", "space_group": "C2/m", "share_of_atoms": 0.043, "formation_energy_eV_per_atom": -0.028, "structure_is_from": "the Materials Project"}], "energy_above_that_mixture_meV_per_atom": -39}, "notes_on_the_results": {"notes": ["Through its 8 O, Ba shares corners with 8 S. Through its 4 O, each Au shares corners with 4 S. Through its 4 O, S shares corners with 2 Ba and 2 Au.", "The relaxed crystal is itself among the listed phases, one from the Materials Project, and the Materials Project or the COD lists a sample in its space group.", "No moments survive from a start with parallel spins.", "The band gap is indirect, from the zone-boundary point k = (0, 0, 0.5) to the zone-boundary point k = (0, 1, 0). The least direct gap lies at a point near k = (0.14, 0, −0.42). Here k is in the reciprocal axes of the conventional cell."]}, "run_times": {"relaxation_and_ground_state": ["r²SCAN single point, 2 runs (23 atoms): 8 s (32 k-points, spin-polarised) and 11 s (96 k-points) on 16 vCPUs (AMD EPYC).", "r²SCAN single point (23 atoms, 18 k-points): 9 s on 4 vCPUs (AMD EPYC).", "r²SCAN relaxation (23 atoms, 32 k-points, 8 steps): 16 s on 16 vCPUs (AMD EPYC).", "r²SCAN single point with band energies, 3 runs (23 atoms, 32 k-points): from 8 s (bands at 15 k-points) to 14 s (bands at 73 k-points) on 16 vCPUs (AMD EPYC), summing to 33 s.", "r²SCAN+SOC single point with band energies (23 atoms, 18 k-points, bands at 12 k-points): 14 s on 16 vCPUs (AMD EPYC).", "Together these used 22 vCPU-minutes."]}}